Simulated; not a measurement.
{"formula": "Sn2P2Se6", "space_group": "P2_1/c", "property": "an insulator's gap by GW with its levels iterated, and r²SCAN's screening held", "method": {"name": "evGW₀, starting from the crystal as relaxed in r²SCAN+rVV10", "program": "VASP 6.6.1; our DFT code", "as_run": ["evGW₀, by VASP on top of our DFT code's G₀W₀, on the structure that r²SCAN+rVV10 relaxed in our DFT code, without spin–orbit coupling or phonons. The levels in G are iterated, while the orbitals and the screening stay r²SCAN's."], "by_quantity": ["band gap, least direct gap: evGW₀"], "in_general": "The quasiparticle levels are put back into the Green's function until they reproduce themselves, while the orbitals and the screening stay r²SCAN's. That suits s and p semiconductors, and fails where r²SCAN's bands are poor. Spin–orbit coupling and phonons are left out. On nine simple solids it missed measured gaps, with phonons' effect removed, by 0.1 eV on average and 0.4 at worst. Our DFT code calculates the first step and VASP the further cycles. Our own scripts extrapolate the first step in plane waves and k-points, add the cycles' change, and interpolate onto denser bands."}, "notes": ["evGW₀, by VASP on top of our DFT code's G₀W₀, on the structure that r²SCAN+rVV10 relaxed in our DFT code, without spin–orbit coupling or phonons. The levels in G are iterated, while the orbitals and the screening stay r²SCAN's."], "values": {"band_gap_by_evGW₀_in_eV": 2.06, "least_direct_gap_by_evGW₀_in_eV": 2.19}, "structure": {"cell": {"a": 6.852, "b": 7.673, "c": 11.909, "beta": 124.36}, "sites": [["Sn", "4e", 0.2482, 0.128, 0.2891], ["P", "4e", 0.1224, 0.6062, 0.0673], ["Se", "4e", 0.1048, 0.1881, 0.9412], ["Se", "4e", 0.2912, 0.6985, 0.9646], ["Se", "4e", 0.3783, 0.0065, 0.7669]], "relaxed_in": "r²SCAN+rVV10", "starting_structure": "a measured one from the Crystallography Open Database"}, "notes_on_the_results": {"notes": ["Band gap by evGW₀: 2.06 eV, indirect, from a point near k = (0, 0.3, 0) to a point near k = (0.42, 0.03, −0.76). The least direct gap is 2.19 eV, at a point near k = (0.43, 0.02, −0.7). Here k is in the reciprocal axes of the conventional cell.", "Between the two edge states r²SCAN gives a gap of 1.38 eV, one step of GW from it gives 1.98 and evGW₀ gives 2.06.", "One step keeps only the share Z of the correction, 0.77 at the top and 0.78 at the bottom, and iterating the levels restores part of the rest.", "Convergence: the first step is our DFT code's, extrapolated in its k-mesh and basis, with a remainder that is fitted to higher cutoffs in small cells. What the cycles add to it is VASP's, on 4 k-points with the screening cut off at 100 eV. The numerical error is about ±0.09 eV, its largest part from the first step's extrapolations.", "Spin–orbit coupling narrows r²SCAN's gap by 0.03 eV, which isn't included."], "on_the_method": {"caveats": ["The numerical error is about ±0.09 eV, its largest part from the first step's extrapolations."], "uncertainty_of_the_calculation": {"band gap": "0.09 eV"}}}, "run_times": {"this_calculation": ["Our DFT code, G₀W₀@r²SCAN quasiparticle energies with their ground state, 3 runs (20 atoms): from 54 s (2 k-points, 1,308 bands, 100 eV screening cutoff) to 88 s (4 k-points, 1,308 bands, 100 eV screening cutoff) on 4 vCPUs (AMD EPYC), summing to 3.7 min.", "Our DFT code, G₀W₀@r²SCAN quasiparticle energies with their ground state, 2 runs (20 atoms): 49 s (16 k-points, 1,308 bands, 100 eV screening cutoff) and 2.5 min (2 k-points, 5,070 bands, 260 eV screening cutoff) on 60 vCPUs (AMD EPYC).", "Our DFT code, G₀W₀@r²SCAN quasiparticle energies with their ground state (20 atoms, 2 k-points, 2,637 bands, 165 eV screening cutoff): 36 s on 16 vCPUs (AMD EPYC).", "Our DFT code, r²SCAN+rVV10 single point with band energies, 2 runs (20 atoms, 24 k-points): 14 s (bands at 2 k-points) and 15 s (bands at 1 k-point) on 4 vCPUs (AMD EPYC).", "Our DFT code, r²SCAN single point (20 atoms, 24 k-points): 20 s on 4 vCPUs (AMD EPYC).", "Our DFT code, r²SCAN single point (20 atoms, 72 k-points): 13 s on 16 vCPUs (AMD EPYC).", "Our DFT code, r²SCAN single point with band energies, 3 runs (20 atoms, 24 k-points): from 14 s (bands at 44 k-points) to 22 s (bands at 71 k-points) on 16 vCPUs (AMD EPYC), summing to 52 s.", "Our DFT code, r²SCAN single point with band energies (20 atoms, 24 k-points, bands at 4 k-points): 14 s on 4 vCPUs (AMD EPYC).", "Our DFT code, r²SCAN+SOC single point with band energies (20 atoms, 24 k-points, with a search for the band edges over many further k-points): 31 s on 16 vCPUs (AMD EPYC)."]}}